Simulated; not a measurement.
{"formula": "In3SiF7", "space_group": "Cm", "property": "surface energy and band edges", "of": {"face": "(1 1 0)", "terminations": ["F, with In at 0.28 Å beneath it as cut", "F, with In at 0.21 Å, F at 0.85 Å, SiF2 at 1.54 Å, F at 2.26 Å, In at 2.86 Å, F at 3.09 Å and In at 3.96 Å beneath it as cut"]}, "method": {"name": "r²SCAN+rVV10 on a slab", "program": "dft"}, "notes": ["The slab's two sides differ, so its energy and stress are their means, and any pair of numbers is in the order of the terminations.", "The slab is bare and stoichiometric. A learned potential (PET-OMat) chose its cut.", "The remaining notes are on the crystal's structure and ground state.", "The gap of a halide in r²SCAN+rVV10 is typically 25 to 35% too narrow, by our tests."], "caution": "Some of these results are doubtful; see the notes after them.", "structure": {"cell": {"a": 7.763, "b": 7.684, "c": 6.874, "beta": 116.73}, "sites": [["In", "2a", 0, 0, 0], ["In", "4b", 0.0281, 0.2422, 0.5516], ["Si", "2a", 0.5291, 0, 0.1073], ["F", "2a", 0.0543, 0, 0.3566], ["F", "2a", 0.3946, 0, 0.2496], ["F", "2a", 0.6687, 0, 0.9796], ["F", "4b", 0.1719, 0.3427, 0.2835], ["F", "4b", 0.3864, 0.1563, 0.9444]], "relaxed_in": "r²SCAN+rVV10", "starting_structure": "a calculated one from the Alexandria database", "slab": {"atoms": 44, "thickness_A": 20.6, "surface_cell": {"a": 5.46, "b": 6.87, "gamma": 108.6}}}, "values": {"mean_surface_energy_J_per_m2": null, "ionisation_energy_eV": null, "electron_affinity_eV": null}, "ground_state": {"method": "r²SCAN+rVV10", "program": "dft", "energy_above_hull_meV_per_atom": 32, "magnetic_order": "none"}, "notes_on_the_results": {"notes": ["As cut, the slab has an electric field inside, from a polar cut or from charge that passes between its sides, and it wasn't relaxed. Another termination of this face needn't have one. Such a field tilts a slab's levels, and makes its energy depend on its thickness. So its figures are unreliable, and none is given as a value.", "The cut breaks 5.6 In–F (2.36 to 2.62 Å) bonds per nm², besides 5.6 In–F (2.76 Å) contacts, for the two new faces together."], "on_the_method": {"known_error": "None applies, since it gives no value."}}, "run_times": {"this_property": ["The learned potential PET-OMat, first guess at the structure, which DFT may not use (11 atoms): 10 s on 4 vCPUs (AMD EPYC).", "The learned potential PET-OMat, screening and relaxations of candidate slabs, 5 runs (at most 128 atoms): from 1.7 min (1 face) to 8.2 min (12 faces) on 16 vCPUs (AMD EPYC), summing to 17 min.", "r²SCAN+rVV10 single point, 18 runs: from 7 s (22 atoms, 30 k-points) to 4.3 min (55 atoms, 80 k-points, cell with vacuum) on 16 vCPUs (AMD EPYC), summing to 15 min.", "r²SCAN+rVV10 single point, 6 runs: from 10 s (11 atoms, 60 k-points) to 25 s (22 atoms, 40 k-points) on 4 vCPUs (AMD EPYC), summing to 82 s.", "r²SCAN+rVV10 relaxation in a fixed cell, 2 runs (6 k-points, cell with vacuum, 14 steps): 51 s (44 atoms) and 1.7 min (66 atoms) on 16 vCPUs (AMD EPYC).", "r²SCAN+rVV10 single point with band energies (66 atoms, 8 k-points, bands at 22 k-points, cell with vacuum): 76 s on 16 vCPUs (AMD EPYC).", "r²SCAN+rVV10 single point with band energies, 2 runs (11 atoms, 45 k-points, bands at 1 k-point): 6 to 7 s each on 4 vCPUs (AMD EPYC).", "HSE06 single point with band energies (11 atoms, 45 k-points, bands at 6 k-points): 23 s on 16 vCPUs (AMD EPYC).", "Together these used 9.9 vCPU-hours.", "These runs were for 10 cuts of its faces together."]}}